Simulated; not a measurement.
{"formula": "MgHf2Rh4Sn", "space_group": "R-3m", "property": "electric field gradients and quadrupole couplings", "method": {"name": "r²SCAN", "program": "dft", "known_error": "In our tests on 74 crystals, none a known magnet or with a U, 83 quadrupole couplings lay typically 10% from the measured ones, but small ones can be far off, and in four salts with nearly degenerate d orbitals Fe's Mössbauer splittings were mostly 1.6 to 3 times too large."}, "notes": ["The gradients are for atoms at rest. Vzz is the tensor's principal value of largest size. A coupling is the size of eQVzz/h, for the isotope's tabulated quadrupole moment Q (Stone, IAEA, INDC(NDS)-0833, 2021). A site's number counts its element's sites in the structure's order.", "Spin–orbit coupling is left out, which can move the gradients at and beside Hf and Sn. In our tests it moved some heavy elements' by next to nothing, and Bi's in Bi₂Se₃ by over half.", "The gradients are those of the magnetic state, whose order, uneven filling of the orbitals or slight distortion can give a site a gradient or an asymmetry that the structure's symmetry forbids. Where it makes a site's atoms differ, the largest is given. An NQR line leaves out the hyperfine field of that order, which would split it."], "caution": "Some of these results are doubtful; see the notes after them.", "structure": {"cell": {"a": 4.519, "c": 22.198}, "sites": [["Mg", "3a", 0, 0, 0], ["Hf", "6c", 0, 0, 0.2517], ["Rh", "6c", 0, 0, 0.1238], ["Rh", "6c", 0, 0, 0.3741], ["Sn", "3b", 0, 0, 0.5]], "relaxed_in": "r²SCAN", "starting_structure": "a calculated one from the Alexandria database"}, "values": {"sites": {"Mg": {"Vzz_1e21_V_per_m2": -0.2, "asymmetry": 0.0, "Vzz_axis": "along c (towards a neighbouring Rh)", "isotope": "25Mg", "quadrupole_coupling_size_MHz": 0.959, "highest_NQR_line_MHz": 0.288}, "Hf": {"Vzz_1e21_V_per_m2": 1.31, "asymmetry": 0.0, "isotope": "177Hf", "quadrupole_coupling_size_MHz": 107, "highest_NQR_line_MHz": 22.9}, "Rh1": {"Vzz_1e21_V_per_m2": -0.25, "asymmetry": 0.0}, "Rh2": {"Vzz_1e21_V_per_m2": -0.16, "asymmetry": 0.0}, "Sn": {"Vzz_1e21_V_per_m2": 0.14, "asymmetry": 0.0}}}, "ground_state": {"method": "r²SCAN", "program": "dft", "energy_above_hull_meV_per_atom": 22, "magnetic_order": "ferromagnetic", "kind_of_order_is_decided_in_this_method": false}, "notes_on_the_results": {"notes": ["At Hf, Rh1, Rh2 and Sn, a coarser mesh of k-points may change the gradient by up to a quarter, or by 0.04 × 10²¹ V/m² where it is small.", "The remaining notes are on the crystal's structure and ground state.", "The magnetic order is undecided, since the lowest states are too close to rank with confidence. DFT often gives a metal weak moments that the real one lacks, so this one's may not be real.", "The moments vanish in a run with spin–orbit coupling, so the magnetic order that is given may exist only without it."]}, "run_times": {"this_property": ["r²SCAN single point with electric field gradients, 2 runs (8 atoms, spin-polarised): 40 s (1,372 k-points) and 72 s (2,916 k-points) on 16 vCPUs (AMD EPYC)."]}}